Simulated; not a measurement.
{"formula": "BaMnSiSe4", "space_group": "P2_1/m", "property": "magnetic ordering temperature, exchange couplings and magnons", "method": {"name": "r²SCAN+rVV10 fit to collinear orders' energies, with a classical Monte Carlo", "program": "The DFT code and UppASD 6.0.2", "known_error": "On insulators in our tests, it came within a quarter of the measured ordering temperature for 8 of 17, and was mostly too high."}, "notes": ["These values belong to the calculated collinear order, which may well not be the real one, and another order would have others.", "The couplings are from the energies of collinear orders, with the relaxed crystal held. 14 runs were made, in cells of up to 28 atoms. The k-meshes have 12 to 24 points.", "The Curie–Weiss temperature is much rougher than an ordering temperature, and can have the wrong sign where couplings compete.", "A coupling's neighbours are the number of such pairs that an atom of its first site has, on average.", "With the same couplings, quantum spins S would have mean-field and Curie–Weiss temperatures (S + 1)/S times as large as these classical ones.", "For Cr, Mn, Fe and Ni, r²SCAN's couplings are about 1.2 to 2.2 times too strong (judging by Alaei et al., arXiv:2504.15764). Classical spins order too low, which partly hides that in the temperature.", "The remaining notes are on the crystal's structure and ground state.", "Without a U, the gap in r²SCAN+rVV10 of a compound with moments on an open d shell can be several times too narrow.", "r²SCAN+rVV10 can choose the wrong magnetic order, or give one to a crystal that really has none."], "caution": "Some of these results are doubtful; see the notes after them.", "values": {"neel_temperature_K": null, "mean_field_temperature_K": null, "curie_weiss_temperature_K": -57, "model_keeps_the_order": null, "magnon_bandwidth_meV": null, "mean_spins_with_what_they_induce_μB": {"Mn": 5.0}, "chief_couplings": [{"pair": "Mn–Mn", "distance_Å": 4.09, "neighbours": 2, "spins": "half opposed", "J_meV": -0.79}, {"pair": "Mn–Mn", "distance_Å": 5.52, "neighbours": 2, "spins": "half opposed", "J_meV": -2.65}, {"pair": "Mn–Mn", "distance_Å": 6.25, "neighbours": 2, "spins": "opposed", "J_meV": -2.1}, {"pair": "Mn–Mn", "distance_Å": 7.08, "neighbours": 2, "spins": "opposed", "J_meV": -1.88}]}, "structure": {"cell": {"a": 6.25, "b": 7.084, "c": 8.663, "beta": 105.61}, "sites": [["Ba", "2e", 0.2371, 0.25, 0.0638], ["Mn", "2e", 0.1671, 0.25, 0.5134], ["Si", "2e", 0.7814, 0.25, 0.6826], ["Se", "2e", 0.5327, 0.25, 0.4423], ["Se", "2e", 0.6613, 0.25, 0.9049], ["Se", "4f", 0.034, 0.0071, 0.7115]], "relaxed_in": "r²SCAN+rVV10", "starting_structure": "a calculated one from the Alexandria database"}, "ground_state": {"method": "r²SCAN+rVV10", "program": "dft", "energy_above_hull_meV_per_atom": 69, "magnetic_order": "antiferromagnetic"}, "notes_on_the_results": {"notes": ["They are fitted to E = −Σ J e·e over pairs of unit vectors, so a positive J favours parallel spins. There are 5 couplings, out to 8.7 Å, which take in those of longer bonds. Of the couplings, 1 is too small to tell from none, and taken as none. The fit misses the energies by 0.18 meV per spin, where those energies span 11 meV per spin. So large a misfit could hide weak couplings that matter, so the results are rough.", "All of one atom's couplings add up to: Mn +7.96 meV. In such a sum each counts as positive where it favours this order. In the model, parallel spins lie 11 meV per spin above this order, with the structure held.", "Cooled in UppASD, the model ends in a spiral or canted state, 0.23 meV per spin below this order. That gain is 5.4% of the cooled state's energy. In that state the Mn–Mn pairs at 5.52 Å that are parallel in this order have a mean cosine of −0.24, and the Mn–Mn pairs at 5.52 Å that are opposed in this order have a mean cosine of −0.24. The gain is under twice what the fit misses its own energies by, so it doesn't show which state is really lower.", "In a classical Monte Carlo (UppASD) the cooled state orders at 13 K, against 31 K in mean field. Since that state isn't the collinear order that was calculated, neither of its temperatures is given as a value. In one direction its order has next to no stiffness, since its layers or chains are hardly coupled or since couplings cancel, and a lone layer or chain of such spins never quite orders. So the Monte Carlo's figure is only an estimate: the temperature at which the order spreads across the finite sample that was simulated, or across one of its layers. Whether and where the real crystal orders would depend on its anisotropy and on quantum fluctuations, which are left out."]}, "run_times": {"this_property": ["r²SCAN+rVV10 single point, 12 runs (28 atoms, spin-polarised): from 12 s to 17 s (both of those: 12 k-points) on 16 vCPUs (AMD EPYC), summing to 2.8 min.", "r²SCAN+rVV10 single point, 2 runs (14 atoms, 24 k-points, spin-polarised): 21 to 33 s each on 4 vCPUs (AMD EPYC).", "UppASD, classical Heisenberg Monte Carlo temperature scan with the model's ground state (4 spins and 16 couplings per cell, supercells of some thousands of spins): 3.6 min on 16 vCPUs (AMD EPYC).", "Together these used 1.8 vCPU-hours."]}}